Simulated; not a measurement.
{"formula": "Li2VOF4", "space_group": "Cc", "property": "refractive index and optical absorption", "method": {"name": "r²SCAN+U by independent particles, moved to HSE06's gap, without excitons, local fields, phonons or spin–orbit coupling", "program": "dft", "known_error": "We have no test on magnets, and in our tests on 54 other crystals with direct gaps over 1.2 eV, it missed the refractive index measured below the gap by 3% on average."}, "notes": ["The onsets share the error of HSE06's gap. In our tests on seven magnetic oxides of Ti or V, HSE06's gap was 0.9 to 2.2 eV wider than the measured one.", "Coordinates of k are in the reciprocal axes of the conventional cell.", "The remaining notes are on the crystal's structure and ground state.", "In our tests on five chlorides and bromides, the gap in r²SCAN with a U was up to 1.5 eV too narrow. We have tested no fluoride, whose gap may be several eV too narrow.", "r²SCAN+U can choose the wrong magnetic order, or give one to a crystal that really has none.", "A U can give moments to a compound with one d electron that really has none, as it does the metal SrVO₃, and VO₂, whose ions really pair."], "caution": "Some of these results are doubtful; see the notes after them.", "values": {"refractive_index_at_long_wavelengths": 1.62, "electronic_permittivity": 2.61, "refractive_index_at_589_nm": 1.64, "refractive_index_at_589_nm_by_polarisation": {"nearly perpendicular to the ab plane": 1.52, "along b": 1.53, "at 4° from a": 1.85}, "birefringence_at_long_wavelengths": 0.295, "birefringence_at_589_nm": 0.327, "abbe_number": 34, "onset_of_direct_absorption_at_1_per_μm_eV": 3.8, "onset_above_band_gap_eV": 0.34, "onset_of_direct_absorption_at_10_per_μm_eV": 5.95, "direct_absorption_at_589_nm_per_μm": 0, "efficiency_of_an_ideal_solar_cell_0.5_μm_thick_by_direct_absorption_percent": 0.5}, "structure": {"cell": {"a": 3.693, "b": 9.663, "c": 9.901, "beta": 90.64}, "sites": [["Li", "4a", 0, 0.1388, 0], ["Li", "4a", 0.0031, 0.1886, 0.6751], ["V", "4a", 0.0595, 0.1349, 0.3679], ["O", "4a", 0.002, 0.3447, 0.8584], ["F", "4a", -0.0015, 0.2255, 0.188], ["F", "4a", 0.0099, 0.0508, 0.5383], ["F", "4a", 0.4906, 0.4534, 0.3056], ["F", "4a", 0.4987, 0.1965, 0.9759]], "relaxed_in": "r²SCAN+U (U = 1 eV on V)", "starting_structure": "a calculated one from the Materials Project"}, "ground_state": {"method": "r²SCAN+U", "program": "dft", "energy_above_hull_meV_per_atom": 19, "magnetic_order": "ferromagnetic", "kind_of_order_is_decided_in_this_method": false}, "notes_on_the_results": {"notes": ["Every transition is moved up by 1.75 eV, which makes the least direct gap 3.49 eV, as in HSE06. The band gap in HSE06 is 3.46 eV, and without phonons nothing is absorbed between the two.", "The transition across r²SCAN+U's least direct gap, at the zone-boundary point k = (0, 1, 0), is forbidden or nearly so: its Kane energy 2|p|²/m is under 0.01 eV. The first transition at that point whose mean Kane energy is 1 eV or more lies 2.50 eV higher.", "Direct absorption that is under 1 per μm, but can still matter in a thick piece, begins at the least direct gap of 3.49 eV.", "Some polarisation reaches 1 per μm at 3.78 eV, but from 4.60 to 5.16 eV none does, and only at 5.94 eV do they all. The first polarisation lies along a and the last along b, 90° apart. In between, the strongest absorption falls back to 0.00 per μm, at 4.93 eV.", "Up to 10 eV, the mean ε₂, smoothed by 0.1 eV, has peaks of 3.8 at 6.2 eV, 3.7 at 7.1 eV and 2.1 at 8.7 eV.", "The shift exceeds the gap that it corrects, so the strength of the absorption near the edge is uncertain. Where that absorption is strong, the index is uncertain too, even at long wavelengths. In a magnet one shift for all transitions is crude, and those within an ion's own shell, which colour many such crystals, are missing.", "A weaker band lies below the main absorption, and the onset at 1 per μm may be either's.", "The remaining notes are on the crystal's structure and ground state.", "Another structure of this formula, one from the Materials Project in space group Cc too but with its atoms arranged differently, lies 12 meV per atom below the crystal.", "The magnetic order is undecided, since the lowest states are too close to rank with confidence."]}, "run_times": {"this_property": ["HSE06 single point with band energies (16 atoms, 48 k-points, bands at 3 k-points, spin-polarised): 69 s on 16 vCPUs (Intel Xeon).", "r²SCAN+U single point with independent-particle optics (16 atoms, 240 k-points, 106 bands, k·p interpolation between the k-points, spin-polarised): 81 s on 16 vCPUs (Intel Xeon).", "r²SCAN+U single point with independent-particle optics (16 atoms, 240 k-points, 1 k-point for the optics, 32 empty bands, spin-polarised): 63 s on 16 vCPUs (Intel Xeon).", "Together these used 57 vCPU-minutes."]}}